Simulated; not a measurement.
{"formula": "RbKNaF4", "space_group": "Cmc2_1", "property": "relaxed structure and formation energy", "method": {"name": "r²SCAN", "program": "dft", "known_error": "On oxides and halides in our tests, it missed measured formation enthalpies by 0.07 eV per atom and volumes by 1% on average. Its competing phases and elements may have used any of our builds. Put on one zero, their energies agreed within 0.13 meV per atom in nine of ten, but about one magnetic run in fifty ended in another state."}, "notes": ["A learned potential took the relaxation's first steps, and DFT finished it. No distortion of lower symmetry was looked for, except any that an order of spins or orbitals brings, so the crystal may be unstable against one.", "The hull is built from a list of measured and predicted phases of these elements, in the same method. Most of those were relaxed by a learned potential and then loosely by DFT, which in a few left the potential's cell as it was.", "A label such as F1 counts that element's sites, in the structure's order.", "The formation energy is relative to bcc Rb, bcc K, bcc Na and F₂ molecules.", "Our list of phases has no other structure of this formula, so none was compared.", "Where the moments lie on non-metals, the gap in r²SCAN can be far narrower than a hybrid functional's.", "r²SCAN can choose the wrong magnetic order, or give one to a crystal that really has none."], "caution": "Some of these results are doubtful; see the notes after them.", "structure": {"cell": {"a": 5.564, "b": 14.031, "c": 6.468}, "sites": [["Rb", "4a", 0, 0.0988, 0], ["K", "4a", 0, 0.4111, 0.0002], ["Na", "4a", 0, 0.2518, 0.4689], ["F", "4a", 0, 0.0926, 0.4512], ["F", "4a", 0, 0.4095, 0.403], ["F", "8b", 0.1788, 0.2659, 0.7719]], "relaxed_in": "r²SCAN", "before_relaxation": {"source": "a calculated one from the Alexandria database", "space_group": "Cmcm", "cell": {"a": 6.139, "b": 13.874, "c": 6.277}, "sites": [["Rb", "4c", 0, 0.1085, 0.25], ["K", "4c", 0, 0.3826, 0.25], ["Na", "4c", 0, 0.7426, 0.25], ["F", "4c", 0, 0.574, 0.25], ["F", "4c", 0, 0.9102, 0.25], ["F", "8d", 0.25, 0.25, 0]]}}, "values": {"formation_energy_eV_per_atom": -2.476, "energy_above_hull_meV_per_atom": 77, "cohesive_energy_eV_per_atom": 3.36, "band_gap_eV": 0.72, "gap_is_direct": false, "least_direct_gap_eV": 0.81, "density_g_per_cm3": 2.94, "volume_Å3_per_atom": 18.03, "magnetic_order": "antiferromagnetic", "kind_of_order_is_decided_in_this_method": false, "net_moment_μB_per_formula_unit": 0.0, "dimensions_of_bonding": 3, "is_polar": true, "nearest_neighbours_Å": {"F–F": 1.99, "Na–F": 2.21, "K–F": 2.59, "Rb–F": 2.7}, "neighbours": {"Rb": "9 F (8 at 2.70 to 3.14 and 1 at 3.55 Å) and 2 Na at 3.49 Å", "K": "6 F at 2.59 to 2.80 Å", "Na": "6 F (4 at 2.21, 1 at 2.24 and 1 at 2.25 Å)", "F1": "1 Na at 2.24 Å, 3 Rb (1 at 2.70, 1 at 2.92 and 1 at 3.55 Å) and 2 K at 2.80 Å", "F2": "1 Na at 2.25 Å, 2 K at 2.59 and 2.61 Å and 2 Rb at 2.85 Å", "F3": "1 F at 1.99 Å, 2 Na at 2.21 Å, 1 K at 2.71 Å and 2 Rb at 2.94 and 3.14 Å"}, "shortest_distances_of_other_pairs_Å": {"K–Na": 3.61, "Rb–K": 3.83}, "lowest_mixture_of_other_formulas": [{"formula": "RbF2", "space_group": "I4/mmm", "share_of_atoms": 0.429, "formation_energy_eV_per_atom": -2.038, "structure_is_from": "Alexandria"}, {"formula": "KF", "space_group": "Fm-3m", "share_of_atoms": 0.286, "formation_energy_eV_per_atom": -2.929, "structure_is_from": "the Materials Project"}, {"formula": "NaF", "space_group": "Fm-3m", "share_of_atoms": 0.286, "formation_energy_eV_per_atom": -2.951, "structure_is_from": "the Materials Project"}], "energy_above_that_mixture_meV_per_atom": 77}, "notes_on_the_results": {"notes": ["The crystal's relaxation moved far from the starting structure.", "The crystal's relaxation began in space group Cmcm with 14 atoms in the primitive cell, and didn't keep that symmetry.", "Through its 6 F, Na shares corners with 4 Na (Na–F–Na 150°). That count leaves out Rb and K.", "The magnetic order is undecided, since a start with parallel spins from this structure ends lower.", "Against the structure on which the magnetic orders were first compared, the lowest one's relaxation shifts atoms by up to 0.53 Å.", "Relaxed from the crystal's structure, a start with parallel spins ends as low or lower, so the magnetic order is in doubt.", "The band gap is indirect, from the zone-boundary point k = (0, 1, 0.5) to the zone-boundary point k = (0.5, 0.5, 0). The least direct gap lies at the zone-boundary point k = (0.5, 0.5, 0). Here k is in the reciprocal axes of the conventional cell."]}, "run_times": {"relaxation_and_ground_state": ["The learned potential PET-MAD, first guess at the structure, which DFT may not use (14 atoms): 11 s on 4 vCPUs (AMD EPYC).", "r²SCAN single point, 23 runs (14 atoms): from 7 s (96 k-points, light settings) to 36 s (96 k-points, spin-polarised, light settings) on 4 vCPUs, summing to 7.7 min.", "r²SCAN single point, 48 runs (spin-polarised): from 5 s (14 atoms, 96 k-points, light settings) to 1.9 min (28 atoms, 210 k-points) on 16 vCPUs, summing to 19 min.", "r²SCAN relaxation, 9 runs (spin-polarised): from 17 s (28 atoms, 80 k-points, 5 steps) to 1.9 min (14 atoms, 160 k-points, 17 steps) on 16 vCPUs, summing to 7.8 min.", "r²SCAN single point (14 atoms, 72 k-points, spin-polarised, light settings): 7.9 min on 4 vCPUs (Intel Xeon).", "r²SCAN single point with band energies, 2 runs (14 atoms, 420 k-points, spin-polarised): 61 s (bands at 49 k-points) and 97 s (bands at 160 k-points) on 16 vCPUs (Intel Xeon).", "Together these used 8.8 vCPU-hours."]}}